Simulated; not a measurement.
{"formula": "TiPtSn", "space_group": "F-43m", "property": "relaxed structure and ground state", "method": {"name": "revPBE", "program": "dft", "in_general": "The crystal is relaxed with density functional theory in a plane-wave PAW code, using revPBE, a GGA functional, with spin. DFT starts from a learned potential's guess (PET-MAD or PET-OMat) where that lies near the starting structure, and from the starting structure too where the guess goes far. A few collinear magnetic orders are tried wherever a moment survives, and the relaxation keeps the starting symmetry unless such an order lowers it. All this is at 0 K, for perfectly ordered crystals, without zero-point energy, spin–orbit coupling, a Hubbard U or long-range dispersion forces."}, "structure": {"cell": {"a": 6.261}, "sites": [["Ti", "4a", 0, 0, 0], ["Pt", "4c", 0.25, 0.25, 0.25], ["Sn", "4b", 0.5, 0.5, 0.5]], "relaxed_in": "revPBE", "starting_structure": "a measured one from the Crystallography Open Database", "before_relaxation": {"space_group": "F-43m", "cell": {"a": 6.16}, "sites": [["Ti", "4a", 0, 0, 0], ["Pt", "4c", 0.25, 0.25, 0.25], ["Sn", "4b", 0.5, 0.5, 0.5]]}}, "values": {"volume_Å3_per_atom": 20.45, "density_g_per_cm3": 9.79, "formation_energy_eV_per_atom": -0.81, "band_gap_eV": 0.77, "least_direct_gap_eV": 1.42, "magnetic_order": "none"}, "measured": ["Measured at an unlisted temperature: a = 6.160 Å (Palstra et al., Journal of Magnetism and Magnetic Materials 67, 331, 1987; COD 1522660). The relaxed volume is 5.0% larger."], "notes_on_the_results": {"notes": ["Relaxed TiPtSn: space group F-43m, 3 atoms in the primitive cell, 20.45 Å³ per atom, 9.79 g/cm³", "Neighbours: Ti has 4 Pt at 2.71 Å and 6 Sn at 3.13 Å. Pt has 4 Sn at 2.71 Å and 4 Ti at 2.71 Å. Sn has 4 Pt at 2.71 Å and 6 Ti at 3.13 Å.", "Formation energy: −0.810 eV per atom, from hcp Ti (space group P6_3/mmc), fcc Pt (space group Fm-3m) and grey Sn (space group Fd-3m).", "Magnetism: no moments survive from a start with parallel spins.", "Band gap (revPBE): 0.77 eV, indirect, from Γ to X. The least direct gap is 1.42 eV, at a point near k = (0.27, 0.27, 0). Here k is in the reciprocal axes of the conventional cell."]}, "run_times": {"this_calculation": ["revPBE single point, 3 runs (3 atoms): from 4 s (6×6×6 k-mesh, spin-polarised) to 6 s (9×9×9 k-mesh) on 4 vCPUs (Intel Xeon), summing to 15 s.", "revPBE relaxation (3 atoms, 7×7×7 k-mesh, 4 steps): 6 s on 4 vCPUs (Intel Xeon).", "revPBE single point with band energies, 3 runs (3 atoms, 7×7×7 k-mesh): from 5 s (bands at 12 k-points) to 9 s (bands at 73 k-points) on 4 vCPUs (Intel Xeon), summing to 19 s.", "Together these used 2.7 vCPU-minutes."]}}